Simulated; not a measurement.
{"formula": "TaF5", "space_group": "Cc", "property": "refractive index and optical absorption", "method": {"name": "r²SCAN+rVV10 by independent particles, moved to HSE06's gap, without excitons, local fields, phonons or spin–orbit coupling", "program": "dft", "known_error": "In our tests on 54 crystals with direct gaps over 1.2 eV, it missed the refractive index measured below the gap by 3% on average, while Abbe numbers were about a quarter too high, and absorption near the edge was often only half the measured."}, "notes": ["Local fields would lower the index and the absorption most for light polarised perpendicular to its chains.", "The onsets share the error of HSE06's gap. We have no test on such crystals, and in our tests on other compounds of early transition metals HSE06 was usually wider than the measured gap, mostly an edge of absorption, by 0.4 to 1.0 eV.", "Coordinates of k are in the reciprocal axes of the conventional cell.", "The remaining notes are on the crystal's structure and ground state.", "The gap of a halide in r²SCAN+rVV10 is typically 25 to 35% too narrow, by our tests.", "With spin–orbit coupling a gap in r²SCAN+rVV10 is usually too narrow, so it needn't be nearer the real one than the gap without."], "caution": "Some of these results are doubtful; see the notes after them.", "structure": {"cell": {"a": 9.406, "b": 4.786, "c": 7.748, "beta": 115.29}, "sites": [["Ta", "4a", 0, 0.024, 0], ["F", "4a", 0.0014, 0.1592, 0.7701], ["F", "4a", 0.0913, 0.3229, 0.5018], ["F", "4a", 0.1956, 0.1468, 0.1812], ["F", "4a", 0.3065, 0.3434, 0.9019], ["F", "4a", 0.4084, 0.1946, 0.5854]], "relaxed_in": "r²SCAN+rVV10", "starting_structure": "a calculated one from the Alexandria database"}, "values": {"refractive_index_at_long_wavelengths": 1.58, "electronic_permittivity": 2.5, "refractive_index_at_589_nm": 1.59, "refractive_index_at_589_nm_by_polarisation": {"along c": 1.54, "along b": 1.61, "perpendicular to the bc plane": 1.63}, "birefringence_at_long_wavelengths": 0.082, "birefringence_at_589_nm": 0.087, "abbe_number": 64, "onset_of_direct_absorption_at_1_per_μm_eV": 8.0, "onset_above_band_gap_eV": 0.09, "onset_of_direct_absorption_at_10_per_μm_eV": 8.42, "direct_absorption_at_589_nm_per_μm": 0, "efficiency_of_an_ideal_solar_cell_0.5_μm_thick_by_direct_absorption_percent": 0.0}, "ground_state": {"method": "r²SCAN+rVV10", "program": "dft", "energy_above_hull_meV_per_atom": 69, "magnetic_order": "none"}, "notes_on_the_results": {"notes": ["Every transition is moved up by 1.53 eV, which makes the least direct gap 7.92 eV, as in HSE06. That is also its band gap.", "The transition across r²SCAN+rVV10's least direct gap, at the zone-boundary point k = (0.5, 0.5, 0), is weak: its Kane energy 2|p|²/m is 0.01 eV, as a mean over polarisations. The first transition at that point whose mean Kane energy is 1 eV or more lies 1.09 eV higher.", "Some polarisation reaches 1 per μm at 7.95 eV, and at 8.18 eV all of them do, a spread of 0.23 eV. The first polarisation lies along b and the last along c, 90° apart.", "Up to 15 eV, the mean ε₂, smoothed by 0.1 eV, has peaks of 6.7 at 9.1 eV, 1.8 at 11.9 eV and 3.1 at 14.1 eV.", "Spin–orbit coupling, which is left out, narrows the least direct gap by 0.16 eV, and may move the onsets by as much.", "The remaining notes are on the crystal's structure and ground state.", "The crystal's relaxation moved far from the starting structure.", "The crystal lies 69 meV per atom above another structure of this formula, a measured one (COD 1528377) in space group C2/m."]}, "run_times": {"this_property": ["HSE06 single point with band energies (12 atoms, 30 k-points, bands at 7 k-points): 16 s on 16 vCPUs (Intel Xeon).", "r²SCAN+rVV10 single point with independent-particle optics (12 atoms, 108 k-points, 96 bands, k·p interpolation between the k-points): 73 s on 4 vCPUs (Intel Xeon).", "r²SCAN+rVV10 single point with independent-particle optics (12 atoms, 108 k-points, 1 k-point for the optics, 35 empty bands): 53 s on 4 vCPUs (Intel Xeon).", "Together these used 13 vCPU-minutes."]}}